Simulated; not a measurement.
{"formula": "TeO2", "space_group": "Pbca", "property": "Seebeck coefficient against doping and temperature", "of": {"carriers": "holes"}, "method": {"name": "Boltzmann equation at a constant relaxation time, on HSE06's bands with spin–orbit coupling, as our own script fitted them to its levels and r²SCAN's", "program": "The DFT code and BoltzTraP2 26.3.1", "known_error": "In our only tests with gaps over 1 eV in r²SCAN, on three oxides and TiCoSb, whose gaps reach 2.2 eV, it fell short of all 14 measured coefficients, typically by a third. Our checks add no k-points between the lines that a note describes, so a value can occasionally be off by several times what they show, above all where many bands cross near an edge, as in a supercell."}, "notes": ["Each mass is that of one parabolic band with as many holes and the same conductivity or Seebeck coefficient.", "The values without an axis are for grains of all orientations side by side.", "While one sign of carrier conducts, the coefficient depends on how the relaxation time changes with energy, and not on its length. The second set of values has scattering in proportion to the density of states, which in doped crystals missed measurements by more, nearly always falling short, and sometimes had the wrong sign.", "The highest power factor is sought among the dopings of 10¹⁷ to 10²¹ per cm³ that give the coefficient the carriers' own sign, and leave the Fermi level within 0.5 eV of the gap.", "Doping only moves the Fermi level in the static crystal's bands, which is crude at 10²¹ per cm³. Phonon drag and polarons are left out, and whether the crystal can be so doped or so heated isn't calculated.", "The remaining notes are on the crystal's structure and ground state.", "A crystal with this formula and space group has been made, but this one began from another, predicted structure, and needn't have the same arrangement of atoms.", "The gap in r²SCAN+rVV10 is typically 20 to 30% too narrow, by our tests."], "structure": {"cell": {"a": 5.21, "b": 13.784, "c": 5.105}, "sites": [["Te", "8c", 0.1869, 0.1276, 0.0755], ["O", "8c", 0.0171, 0.2076, 0.3325], ["O", "8c", 0.1375, 0.5476, 0.3272]], "relaxed_in": "r²SCAN+rVV10", "starting_structure": "a calculated one from the Alexandria database"}, "values": {"net_doping_per_cm3": [1e+18, 1e+19, 1e+20, 1e+21], "seebeck_coefficient_microvolt_per_K": {"300 K": [504, 308, 132, 33], "600 K": [596, 399, 209, 66], "900 K": [650, 452, 259, 96]}, "seebeck_coefficient_with_scattering_by_density_of_states_microvolt_per_K": {"300 K": [456, 262, 94, 11], "600 K": [544, 347, 160, 25], "900 K": [594, 396, 204, 42]}, "seebeck_coefficient_by_axis_microvolt_per_K": {"a": {"300 K": [502, 307, 131, 34], "600 K": [594, 397, 207, 70], "900 K": [651, 453, 260, 103]}, "b": {"300 K": [504, 309, 133, 33], "600 K": [598, 400, 210, 64], "900 K": [650, 452, 258, 90]}, "c": {"300 K": [504, 308, 132, 33], "600 K": [596, 399, 209, 67], "900 K": [650, 452, 258, 96]}}, "conductivity_over_relaxation_time_1e18_per_ohm_m_s": {"300 K": [0.027, 0.27, 2.6, 22], "600 K": [0.026, 0.25, 2.5, 21], "900 K": [0.024, 0.24, 2.3, 20]}, "conductivity_over_relaxation_time_by_axis_1e18_per_ohm_m_s": {"a": {"300 K": [0.03, 0.3, 2.9, 23], "600 K": [0.028, 0.28, 2.7, 22], "900 K": [0.026, 0.26, 2.5, 22]}, "b": {"300 K": [0.037, 0.36, 3.6, 31], "600 K": [0.035, 0.35, 3.4, 29], "900 K": [0.033, 0.33, 3.2, 27]}, "c": {"300 K": [0.015, 0.15, 1.4, 12], "600 K": [0.014, 0.14, 1.4, 11], "900 K": [0.013, 0.13, 1.3, 11]}}, "fermi_level_below_the_valence_band_top_eV": {"300 K": [-0.09, -0.02, 0.06, 0.3], "600 K": [-0.23, -0.11, 0.03, 0.29], "900 K": [-0.4, -0.22, -0.02, 0.26]}, "conductivity_mass_in_electron_masses": {"300 K": [1.0, 1.0, 1.1, 1.3], "600 K": [1.1, 1.1, 1.1, 1.3], "900 K": [1.2, 1.2, 1.2, 1.4]}, "seebeck_mass_in_electron_masses": {"300 K": [1.1, 1.1, 1.1, 1.1], "600 K": [1.1, 1.1, 1.1, 1.1], "900 K": [1.1, 1.1, 1.1, 1.1]}, "highest_power_factor_over_relaxation_time_1e10_W_per_m_K2_s": {"300 K": 4.5, "600 K": 12, "900 K": 21}, "doping_at_that_power_factor_per_cm3": {"300 K": 1e+20, "600 K": 3e+20, "900 K": 4e+20}, "seebeck_coefficient_at_that_power_factor_microvolt_per_K": {"300 K": 130, "600 K": 140, "900 K": 148}, "gap_of_these_bands_eV": 3.74}, "ground_state": {"method": "r²SCAN+rVV10", "program": "dft", "energy_above_hull_meV_per_atom": 9, "magnetic_order": "none"}, "notes_on_the_results": {"notes": ["The bands are r²SCAN's, corrected by a fit to HSE06's own levels at 36 k-points. Near the edges the fit misses a point that is left out of it by about 4 meV, on average.", "The bands have a gap of 3.74 eV, against a gap of 3.01 eV in r²SCAN with spin–orbit coupling.", "The sums count the calculated bands' states within 1.2 eV of the band edges, with BoltzTraP2's limit on the Fermi function's argument (fd._FD_XMAX) set to 60. For the second set, our script finds the mean squared velocity at each energy in bins of 0.005 meV, on up to eight randomly shifted k-meshes.", "BoltzTraP2 interpolated the bands from 473 k-points that symmetry leaves distinct, and misses further points near the edges by about 1 meV. The crystal's lattice planes lie up to 13.8 Å apart, so each k-point near a band edge was put on a line of 16 across the zone, at right angles to those planes. As a check, the sums were repeated with lines of half as many, and with a Fourier series that is smoother from one line to the next, each time with other random shifts. That changes the given tables of Seebeck coefficients and conductivities by 5% or less, with a coefficient's size taken as at least 86 μV/K and at most 500.", "The remaining notes are on the crystal's structure and ground state.", "The crystal lies 9 meV per atom above another structure of this formula, a measured one (COD 1530871) in space group P4_32_12, whose strongest bonds, judged by their lengths, form a three-dimensional network."]}, "run_times": {"this_property": ["r²SCAN single point, 2 runs (24 atoms): 13 s (32 k-points) and 22 s (100 k-points) on 4 vCPUs (AMD EPYC).", "r²SCAN single point with band energies (24 atoms, 32 k-points, bands at 38 k-points): 12 s on 16 vCPUs (AMD EPYC).", "r²SCAN single point with band energies, 4 runs (24 atoms, 32 k-points, bands at 8 k-points): 15 to 17 s each on 4 vCPUs (AMD EPYC), summing to 65 s.", "r²SCAN+SOC single point with band energies, 6 runs (24 atoms, 32 k-points): from 15 s (bands at 4 k-points) to 60 s (bands at 64 k-points) on 16 vCPUs (AMD EPYC), summing to 3.4 min.", "Gaussian-process model of a hybrid's correction to the bands, 3 runs: 1 to 2 s each on 4 vCPUs (AMD EPYC), summing to 5 s.", "HSE06+SOC single point with band energies, 5 runs (24 atoms, 12 k-points, bands at 6 k-points, light settings): 75 to 87 s each on 32 vCPUs (AMD EPYC), summing to 6.9 min.", "r²SCAN+SOC single point with band energies, 6 runs (24 atoms, 32 k-points): from 92 s to 3.9 min (both of those: bands at 58 k-points) on 16 vCPUs (Intel Xeon), summing to 14 min.", "BoltzTraP2, band interpolation and Boltzmann transport, 3 runs (24 atoms, 11 bands): from 14 s (473 irreducible k-points) to 17 s (256 irreducible k-points) on 4 vCPUs (AMD EPYC), summing to 47 s.", "Together these used 8.7 vCPU-hours."]}}